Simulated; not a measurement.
{"material": "amorphous Ge₄₇Te₅₃", "family": "infrared chalcogenide glasses", "design": {"base": "Te", "second": "Ge", "second_percent": 47, "third": null, "third_percent": 0, "fourth": null, "fourth_percent": 0}, "nominal_atomic_percent": {"Ge": 47.0, "Te": 53.0}, "method": "One cell of this glass, which learned potentials quenched from the melt and DFT then relaxed. One cell's values scatter about the glass's. The melts were cooled under a load, which was chosen to bring six trial glasses near their measured densities. So fast a quench leaves more disorder than a real glass has, and the composition may really crystallise or unmix. VASP then calculated the cells in r²SCAN+rVV10 at one k-point, without spin. A cell counts as relaxed if no force is over 0.15 eV/Å. A learned potential proposes how the ions follow a strain or a field, and directions in which it slides are pinned. That can leave one cell's modulus a fifth too high. The moduli are Voigt's averages, an upper bound. Neighbours are counted within 0.4 Å of the sum of their covalent radii but not across four-membered rings, and their means are over the atoms. The mean bond length averages each kind of bond's median. The formation energy is from the elements' crystals and molecules, whose runs had their own cutoff and k-meshes, with no correction. The electrons' responses are plain r²SCAN's. The spectrum is of independent electrons on a finer mesh, with the empty bands raised by HSE06's shift. Tauc's line is fitted where α is 100,000 to 400,000 per cm. The index is at 1550 nm, from that spectrum alone. The index leaves out the defects' absorption, below the Tauc gap or under 0.25 eV in r²SCAN. A nearly gapless cell's index can be a fifth from the others'.", "check_against_measurements": {"summary": "Against measurements on chalcogenide films and glasses, this method's mean error, and its root-mean-square error in a change, were: density 3% low and 4% (32 cases, and 1 with no value); Young's modulus 14% low and 20% (32 cases); index 7% high and 11% (18 cases); dielectric constant κ 4% high and 24% (8 cases, and 2 with no value); Tauc gap 22% low and 29% (27 cases). Over amorphous materials of all sorts, they were 1% high and 2% for 50 bond lengths, and 1% high and 13% for 53 coordination numbers. Between like materials the Tauc gap did no better than predicting no change. There were too few cases to judge dielectric constant κ. No formation energy or thermal conductivity was compared.", "properties": {"density": {"bar": "met", "least_change_taken_as_resolved": "10%"}, "Young's modulus": {"bar": "missed, with an error in a change of 20%, against a bar of 13% and 44% for predicting no change", "least_change_taken_as_resolved": "22%"}, "refractive index": {"bar": "missed, with an error in a change of 11%, against a bar of 3.5% and 22% for predicting no change", "least_change_taken_as_resolved": "13%"}, "mean bond length": {"bar": "missed, with an error in a change of 2.7% among films, against a bar of 2% and 22% for predicting no change", "least_change_taken_as_resolved": "4%"}, "mean coordination number": {"bar": "missed, with an error in a change of 13% (15% among films), against a bar of 10% and 69% for predicting no change", "least_change_taken_as_resolved": "17%"}}, "failed": {"Tauc gap, between like materials": "an error in a change of 29%, against a bar of 9% and 24% for predicting no change"}}, "atoms_in_the_cell": {"Ge": 47, "Te": 53}, "density_g_per_cm3": 5.571, "youngs_modulus_gpa": 25.48, "mean_coordination": 2.84, "mean_bond_length_angstrom": 2.724, "formation_energy_ev_per_atom": 0.064, "bulk_modulus_gpa": 22.124, "shear_modulus_gpa": 9.74, "failures": [], "structure_from_the_learned_potential": {"cubic_cell_side_angstrom": 14.428, "positions_angstrom": {"Ge": [[0.549, 9.966, 8.339], [10.894, 8.086, 1.042], [7.828, 14.24, 6.585], [0.84, 5.742, 1.286], [12.616, 2.84, 10.109], [1.771, 6.831, 5.52], [10.457, 1.717, 0.878], [3.474, 12.659, 13.481], [0.059, 10.785, 12.04], [11.032, 11.314, 10.987], [13.582, 9.593, 2.868], [9.812, 7.715, 10.518], [5.859, 13.238, 7.904], [8.912, 7.724, 8.137], [11.232, 4.07, 1.856], [1.489, 2.385, 8.539], [12.862, 1.326, 3.997], [9.837, 10.109, 4.109], [13.908, 2.789, 14.229], [4.38, 9.418, 14.046], [10.087, 4.033, 5.497], [12.678, 0.232, 11.157], [2.93, 11.803, 2.751], [10.426, 4.106, 9.846], [4.668, 5.81, 0.245], [8.53, 0.8, 12.146], [1.454, 2.557, 11.063], [4.51, 3.261, 14.394], [5.811, 6.61, 7.087], [3.483, 5.978, 11.025], [9.4, 11.991, 7.437], [11.107, 14.265, 5.215], [7.472, 0.617, 1.22], [4.22, 4.667, 6.972], [2.766, 1.24, 6.476], [3.524, 12.3, 11.08], [5.73, 10.028, 5.251], [12.596, 9.959, 9.52], [5.482, 13.659, 1.641], [6.982, 4.521, 11.338], [14.223, 6.397, 9.155], [4.618, 13.214, 4.12], [7.191, 8.082, 2.121], [14.034, 12.59, 4.79], [7.038, 3.99, 2.696], [7.035, 11.543, 10.978], [6.463, 1.782, 5.805]], "Te": [[1.416, 7.605, 3.02], [13.597, 3.13, 7.634], [4.608, 1.472, 3.949], [12.866, 13.095, 7.025], [6.459, 7.555, 13.722], [7.299, 2.708, 13.973], [9.232, 13.601, 14.402], [9.814, 13.284, 9.813], [8.898, 1.438, 3.263], [12.243, 12.004, 2.993], [10.851, 9.574, 7.52], [7.166, 12.569, 4.535], [0.569, 0.692, 12.672], [1.678, 3.307, 1.396], [5.344, 14.038, 10.387], [1.559, 11.154, 14.319], [1.16, 12.438, 10.053], [5.93, 6.614, 9.872], [5.925, 11.86, 14.049], [2.353, 6.905, 13.857], [4.945, 2.319, 7.945], [13.335, 9.117, 0.243], [14.209, 4.496, 11.629], [4.655, 9.687, 2.717], [2.297, 4.992, 8.772], [12.842, 0.703, 1.416], [8.142, 2.849, 9.546], [7.772, 8.301, 4.974], [9.051, 10.154, 1.495], [0.904, 0.352, 4.157], [2.379, 4.289, 5.138], [11.001, 1.97, 12.533], [3.545, 0.465, 0.321], [10.719, 5.712, 7.698], [9.123, 5.708, 2.356], [10.28, 1.757, 6.957], [3.436, 12.993, 6.868], [12.795, 3.966, 4.078], [1.411, 10.704, 4.756], [1.447, 8.331, 10.28], [7.213, 4.239, 5.438], [5.053, 6.0, 2.81], [4.664, 9.956, 11.083], [9.133, 9.749, 12.067], [12.392, 7.818, 11.016], [6.974, 10.818, 8.262], [12.341, 12.393, 12.955], [13.985, 7.61, 6.625], [11.569, 7.952, 3.694], [12.725, 5.73, 0.414], [9.532, 5.533, 11.971], [3.69, 8.273, 6.678], [3.974, 3.274, 11.731]]}}, "structure_relaxed_by_dft": {"cubic_cell_side_angstrom": 14.476, "positions_angstrom": {"Ge": [[0.639, 10.01, 8.381], [10.915, 8.095, 1.089], [7.853, 14.278, 6.643], [0.755, 5.808, 1.201], [12.705, 2.769, 9.966], [1.712, 6.787, 5.587], [10.433, 1.53, 0.703], [3.479, 12.678, 13.494], [0.071, 10.839, 12.006], [11.07, 11.379, 11.068], [13.507, 9.653, 3.142], [9.919, 7.779, 10.529], [5.861, 13.203, 7.896], [8.989, 7.944, 8.16], [11.142, 3.963, 1.893], [1.545, 2.439, 8.597], [12.84, 1.309, 3.982], [9.767, 10.106, 4.12], [13.937, 2.839, 14.273], [4.398, 9.431, 14.21], [10.097, 4.116, 5.404], [12.744, 0.207, 11.173], [2.874, 11.818, 2.675], [10.522, 4.132, 9.805], [4.652, 5.807, 0.219], [8.577, 0.773, 12.077], [1.471, 2.567, 11.124], [4.549, 3.199, 14.466], [5.79, 6.706, 6.949], [3.732, 5.978, 11.144], [9.514, 12.08, 7.458], [11.15, 14.24, 5.298], [7.496, 0.623, 1.255], [4.258, 4.69, 7.035], [2.813, 1.183, 6.561], [3.588, 12.346, 11.082], [5.705, 10.122, 5.237], [12.753, 10.106, 9.659], [5.455, 13.715, 1.625], [7.155, 4.555, 11.318], [14.264, 6.393, 9.241], [4.646, 13.206, 4.031], [7.134, 8.026, 2.147], [14.13, 12.771, 4.847], [7.022, 4.03, 2.737], [7.083, 11.588, 10.987], [6.472, 1.74, 5.782]], "Te": [[1.202, 7.581, 3.094], [13.769, 3.399, 7.631], [4.601, 1.426, 3.936], [13.023, 13.254, 7.12], [6.463, 7.583, 13.817], [7.304, 2.691, 13.983], [9.171, 13.586, 14.398], [9.951, 13.383, 9.849], [8.954, 1.448, 3.297], [12.246, 12.153, 3.109], [11.045, 9.729, 7.57], [7.247, 12.609, 4.573], [0.57, 0.708, 12.749], [1.623, 3.379, 1.404], [5.409, 14.1, 10.39], [1.563, 11.146, 14.334], [1.196, 12.507, 10.078], [6.103, 6.569, 9.755], [5.939, 11.862, 14.117], [2.289, 6.931, 13.819], [4.978, 2.319, 7.954], [13.349, 9.251, 0.511], [14.197, 4.453, 11.703], [4.542, 9.643, 2.724], [2.395, 5.074, 8.915], [12.877, 0.673, 1.367], [8.275, 2.767, 9.607], [7.753, 8.371, 5.011], [8.986, 10.091, 1.523], [0.918, 0.476, 4.12], [2.404, 4.236, 5.224], [11.065, 1.927, 12.495], [3.435, 0.42, 0.355], [10.648, 5.768, 7.664], [9.109, 5.775, 2.383], [10.346, 1.834, 6.943], [3.405, 12.92, 6.919], [12.816, 3.947, 4.081], [1.295, 10.739, 4.682], [1.484, 8.384, 10.324], [7.22, 4.213, 5.466], [4.979, 5.975, 2.829], [4.741, 10.014, 11.026], [9.164, 9.775, 12.119], [12.486, 7.882, 11.054], [7.141, 10.824, 8.312], [12.422, 12.476, 13.018], [14.0, 7.644, 6.719], [11.479, 7.917, 3.786], [12.687, 5.639, 0.378], [9.661, 5.567, 11.971], [3.597, 8.335, 6.716], [4.02, 3.21, 11.769]]}}, "run_times": ["melt and quench on a learned NEP in LAMMPS, and an anneal on PET-MAD-S 1.6, 6 runs (100 atoms): 1,084 to 1,390 s each on 4 vCPUs (AMD EPYC, Intel Xeon).", "r²SCAN+rVV10 relaxation in VASP, 6 runs (100 atoms): 621 to 881 s each on 16 vCPUs (AMD EPYC, Intel Xeon).", "r²SCAN response to a field in VASP, with no result, 3 runs: 65 to 154 s each on 16 vCPUs (AMD EPYC, Intel Xeon).", "r²SCAN+rVV10 elastic constants in VASP, 5 runs (100 atoms): 670 to 1,339 s each on 16 vCPUs (AMD EPYC, Intel Xeon).", "HSE06 levels in VASP, 4 runs (100 atoms): 157 to 227 s each on 16 vCPUs (AMD EPYC, Intel Xeon).", "r²SCAN optical spectrum in VASP, 4 runs (100 atoms): 340 to 856 s each on 16 vCPUs (AMD EPYC, Intel Xeon).", "r²SCAN response to a field in VASP (100 atoms): 3,559 s on 16 vCPUs (AMD EPYC).", "r²SCAN+rVV10 force constants in VASP (100 atoms): 841 s on 16 vCPUs (AMD EPYC).", "r²SCAN+rVV10 elastic constants in VASP, with no result: 247 s on 16 vCPUs (Intel Xeon)."]}